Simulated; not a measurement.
{"formula": "ZnNi3(P2O7)2", "space_group": "P2_1/c", "property": "effective masses", "method": {"name": "r²SCAN+U without spin–orbit coupling or phonons, as the bare bands' conductivity masses, averaged over each edge's carriers at 300 K", "program": "The DFT code and BoltzTraP2 26.3.1"}, "notes": ["A carrier's mass is the harmonic mean over directions.", "The distance to the next band is the least at one k-point, among the states within 0.1 eV of the edge.", "The moments are held in their order, which a real crystal may have lost at 300 K. Another order, even of nearly the same energy, can halve or double a heavy mass.", "Values are capped at 50 mₑ. A heavier mass is only rough, and the interpolation's noise can make it far too light.", "These masses can depend strongly on the U, and with the same U two codes differed by a quarter in one of our tests. Real carriers in such a crystal may hop as small polarons, which are left out.", "Coordinates of k are in the reciprocal axes of the conventional cell.", "The remaining notes are on the crystal's structure and ground state.", "In our tests on oxides of divalent Mn or Ni, the gap in r²SCAN with a U was mostly too narrow, by up to 1.8 eV.", "r²SCAN+U can choose the wrong magnetic order, or give one to a crystal that really has none."], "caution": "Some of these results are doubtful; see the notes after them.", "structure": {"cell": {"a": 7.207, "b": 7.27, "c": 9.58, "beta": 113.9}, "sites": [["Zn", "2a", 0, 0, 0], ["Ni", "2b", 0.5, 0, 0], ["Ni", "4e", 0.32, 0.1281, 0.4789], ["P", "4e", 0.0869, 0.0962, 0.6961], ["P", "4e", 0.3629, 0.7031, 0.1844], ["O", "4e", 0.1229, 0.2422, 0.5955], ["O", "4e", 0.1271, 0.5553, 0.8264], ["O", "4e", 0.1584, 0.5956, 0.153], ["O", "4e", 0.2244, 0.1277, 0.8666], ["O", "4e", 0.2983, 0.6161, 0.5973], ["O", "4e", 0.4764, 0.5831, 0.1152], ["O", "4e", 0.4689, 0.7131, 0.3575]], "relaxed_in": "r²SCAN+U (U = 2.4 eV on Ni)", "starting_structure": "a calculated one from the Materials Project"}, "values": {"electron_mass_mₑ": "over 50", "electron_masses_by_direction_mₑ": {"along b": "over 50", "at 9° from a": "over 50", "at 9° from the normal to the ab plane": "over 50"}, "electron_density_of_states_mass_mₑ": 22, "effective_density_of_conduction_states_at_300_K_per_cm3": 2.5e+21, "conduction_bottom_at": "Γ", "distance_to_the_next_conduction_band_of_its_spin_eV": 0.21, "hole_mass_mₑ": 16, "hole_masses_by_direction_mₑ": {"at 2° from c": 9.8, "along b": 20, "at 2° from the normal to the bc plane": 25}, "hole_density_of_states_mass_mₑ": 14, "effective_density_of_valence_states_at_300_K_per_cm3": 1.3e+21, "valence_top_at": "near k = (0.36, 0.27, 0.06)", "distance_to_the_next_valence_band_of_its_spin_eV": 0.0}, "ground_state": {"method": "r²SCAN+U", "program": "dft", "energy_above_hull_meV_per_atom": 44, "magnetic_order": "antiferromagnetic"}, "notes_on_the_results": {"notes": ["Electrons, whose edge lies at Γ: 110 mₑ along b, 180 at 9° from a and 340 at 9° from the normal to the ab plane, with a harmonic mean of 170. Their density-of-states mass, with all bands and valleys, is 21.7 mₑ. At the edge's own wavevector, the next band of its spin lies 0.27 eV higher. Among the states within 0.1 eV of the edge, that vertical distance falls to about 0.21 eV."], "on_the_method": {"known_error": "We have no test on magnets or on bands as narrow as its electrons' and holes', whose masses depend strongly on the functional and the U, and whose real carriers often hop as small polarons."}}, "run_times": {"this_property": ["r²SCAN+U single point with band energies, 9 runs (44 atoms, 90 k-points, spin-polarised): from 1.9 min (bands at 1 k-point) to 5.8 min (bands at 160 k-points) on 16 vCPUs, summing to 29 min.", "BoltzTraP2, band interpolation and Boltzmann transport (44 atoms, 28 bands, 378 irreducible k-points): 15 s on 4 vCPUs (AMD EPYC).", "Together these used 7.9 vCPU-hours."]}}